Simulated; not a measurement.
{"formula": "Hf2SnF11", "space_group": "Ibam", "property": "magnetic ground state among collinear orders", "method": {"name": "r²SCAN", "program": "dft", "known_error": "On insulators without a U in our tests, it told rightly whether a magnet has a net moment or is an antiferromagnet in 124 of 135, missed measured ordered moments by 0.4 μB on average, and gave an order to 9 of 22 that really have none. Its competing phases and elements may have used any of our builds. Put on one zero, their energies agreed within 0.13 meV per atom in nine of ten, but about one magnetic run in fifty ended in another state."}, "notes": ["The moments are spins alone, and a site's is that within a sphere whose radius is about 0.4 of its atom's shortest bond.", "A label such as F3 counts that element's sites, in the structure's order.", "The values with spin–orbit coupling rest on a further run, with no atom moved and the spins started along c. All the others leave it out."], "caution": "Some of these results are doubtful; see the notes after them.", "structure": {"cell": {"a": 7.694, "b": 9.847, "c": 10.485}, "sites": [["Hf", "8j", 0.1373, 0.3186, 0], ["Sn", "4a", 0, 0, 0.25], ["F", "4d", 0.5, 0, 0], ["F", "8j", 0.1278, 0.7187, 0], ["F", "16k", 0.103, 0.1822, 0.1425], ["F", "16k", 0.2296, 0.0732, 0.3662]], "relaxed_in": "r²SCAN", "starting_structure": "a calculated one from the Alexandria database"}, "values": {"magnetic_order": "antiferromagnetic", "kind_of_order_is_decided_in_this_method": true, "net_moment_μB_per_formula_unit": 0.0, "site_moments_μB": {"Sn": [0.27, -0.27], "F3": [0.04, -0.04], "F4": [0.04, -0.04]}, "with_spin_orbit": {"sizes_of_spin_moments_μB": {"Sn": 0.27}}, "without_it_on_the_same_k_points": {"sizes_of_spin_moments_μB": {"Sn": 0.27}}, "list_of_orders": [{"order": "the ground state's order (spins opposed in none of the Sn–Sn pairs at 5.24 Å and all at 6.25 Å)", "energy_meV_per_magnetic_atom": -19.1}, {"order": "spins opposed in all of the Sn–Sn pairs at 5.24 Å and none at 6.25 Å", "energy_meV_per_magnetic_atom": -18.1}, {"order": "spins opposed in none of the Sn–Sn pairs at 5.24 Å and half at 6.25 Å", "energy_meV_per_magnetic_atom": -9.8}, {"order": "spins opposed in all of the Sn–Sn pairs at 5.24 Å and all at 6.25 Å", "energy_meV_per_magnetic_atom": -0.7}, {"order": "parallel spins", "energy_meV_per_magnetic_atom": 0}]}, "ground_state": {"method": "r²SCAN", "program": "dft", "energy_above_hull_meV_per_atom": 112}, "notes_on_the_results": {"notes": ["By their coarse meshes of k-points, the list's energies can be several meV off.", "Spins are parallel out to 5.24 Å, and opposed in all of the Sn–Sn pairs at 6.25 Å and in none at 7.69 Å. The spins form alternating (010) layers, 4.9 Å apart.", "This is the lowest state found from nine collinear starts. The list's distances and energies, per Sn, are from rougher runs with fewer k-points, on the structure relaxed from parallel spins. With the full k-points, and relaxed only where that promised a gain, this state lies 19.3 meV per Sn below parallel spins. Relaxing this order promised next to no gain, so its structure is the one to which the parallel start relaxed. The list leaves out the state without moments, which lies at +113. In the list, the states at −0.7 and 0 are metals.", "Where a spin is spread over several atoms, as here, the gap in r²SCAN was typically about half of HSE06's in our tests.", "By the formula's charges, its Sn has a partly filled s shell, so in the real crystal those ions may split into two valences, and have no moments. In our tests the lowest forms of BaBiO₃, SrBiO₃ and BiO₂ had two Bi sites and no moments."]}}